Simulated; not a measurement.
{"formula": "TaCu", "space_group": "Pmmn", "property": "optical response and colour of a metal", "method": {"name": "r²SCAN", "program": "dft", "known_error": "In our tests on 21 metals, its reflectance near 633 nm missed the measured one by 4 percentage points in the median, but by 19 to 28 in copper, TiN and AuAl₂, and in an earlier test by 38 in VN."}, "notes": ["The spectrum is that of independent particles, without local fields or spin–orbit coupling. The free electrons' damping isn't calculated, but taken as 0.1 eV. The transitions between bands are smeared by 0.1 eV, and their lifetimes, which would smooth peaks and dips, are left out.", "A reflectance is a flat surface's at normal incidence, and the colour is that of its mirror reflection in daylight. They and ε are means over polarisations. The film is free-standing and has that mean ε, and the sunlight is AM1.5G. The sphere is far smaller than the wavelength, and a value for a range is a mean over photon energy. The dip is the lowest clear local minimum from 390 to 750 nm, and its place is only rough.", "r²SCAN puts the filled d bands of Cu too high, so any transitions from them begin too low, in a true metal by some tenths of an eV.", "The lowest plasmon is taken as the first energy at which ε₁ rises through zero with an ε₂ under 2, or under 5 if that zero is sharp. The strongest peak of energy loss can lie far higher. Over 8 eV ε₁ often grazes zero, so the plasmon can be many eV wide, and another zero could have counted. Its energy hasn't been tested against measurement."], "caution": "The crystal's structure or ground state is in some doubt; see the notes after the results.", "values": {"unscreened_plasma_energy_of_free_electrons_eV": 4.37, "least_unscreened_plasma_energy_over_polarisations_eV": 3.39, "polarisation_of_plasmon_and_onset": "along b", "lowest_plasmon_eV": 18.51, "interband_onset_eV": null, "reflectance_percent": {"450 nm": 56, "550 nm": 52, "633 nm": 54, "650 nm": 54}, "permittivity_at_633_nm": {"ε1": 8.1, "ε2": 26}, "dip_in_reflectance": {"wavelength_nm": 520, "reflectance_percent": 52}, "interband_ε2": {"0.5 eV": 21, "0.75 eV": 26, "1 eV": 30, "1.25 eV": 25, "1.5 eV": 27, "2 eV": 25, "3 eV": 26, "5 eV": 11}, "colour_CIELAB": {"L*": 78, "a*": 3, "b*": -3, "C*": 4}, "sunlight_absorbed_by_an_opaque_piece_percent": 44, "daylight_through_a_10_nm_film_percent": 18, "width_of_hyperbolic_range_eV": 0.0, "absorption_of_a_small_sphere_in_water_um2_per_um3": {"400 to 700 nm": 9.7, "700 to 1350 nm": 4.3}, "mean_interband_ε2_from_800_to_2500_nm": 26}, "structure": {"origin_choice": 2, "cell": {"a": 2.949, "b": 3.548, "c": 5.734}, "sites": [["Ta", "2a", 0.25, 0.25, 0.1426], ["Cu", "2a", 0.25, 0.25, 0.6073]], "relaxed_in": "r²SCAN", "starting_structure": "a calculated one from the Alexandria database"}, "ground_state": {"method": "r²SCAN", "program": "dft", "energy_above_hull_meV_per_atom": 94, "magnetic_order": "none"}, "notes_on_the_results": {"notes": ["The free electrons' plasma energy is 4.37 eV (4.7 along a, 4.9 along b and 3.4 along c). The plasmon is given for light polarised along b, where the crystal conducts best. That polarisation's ε₁ first rises through zero at 1.21 eV, but with an ε₂ of 25 that is too damped to count as a plasmon. The lowest zero that is sharp, or has little loss, is the plasmon at 18.51 eV.", "Up to 8 eV, the mean ε₂ of the transitions between bands has local peaks of 30 at 1.0 eV and 27 at 2.8 eV. For light polarised along b, the ε₂ of the transitions between bands is already over 1 at 0.3 eV, the lowest energy that is looked at, so no onset is given. A clear window, in which it stays under 1 just above the plasmon, is looked for only where the plasmon lies under 5 eV.", "At 633 nm, depending on the polarisation, it reflects 51% along a, 53% along b and 58% along c, a contrast of 7 points.", "The absorption of a small sphere of it in water has no strong, clear peak between 0.5 and 5 eV, but rises to 52 μm² per μm³ by 5 eV. The sphere's plasmon needs ε₁ near −3.5 and a small ε₂.", "From 3.51 eV to 4.68 eV, ε₁ is negative for one polarisation and positive for another, and that is the widest of several such stretches. But to count as hyperbolic it has to be larger in size than ε₂ in both, and no such range is 0.05 eV wide. Within that stretch it comes nearest at 3.87 eV, where ε is −4.8 + 13i along a, 3.3 + 9.3i along b and −0.24 + 14i along c.", "The remaining notes are on the crystal's structure and ground state.", "Another structure of this formula, one from Alexandria in space group P4/nmm, lies 31 meV per atom below the crystal."]}, "run_times": {"this_property": ["r²SCAN single point with independent-particle optics (4 atoms, 990 k-points, 495-point k-mesh for the optics, 63 bands, k·p interpolation between the k-points): 51 s on 4 vCPUs (Intel Xeon)."]}}